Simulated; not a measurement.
{"formula": "NaAg2PtBr8", "space_group": "P2/m", "property": "plasma frequency and Fermi velocity", "method": {"name": "r²SCAN+rVV10", "program": "The DFT code and BoltzTraP2 26.3.1", "known_error": "In our tests on 28 metals, its plasma frequencies missed the measured ones by 13% in the median and were mostly too high, most of all in the magnets Fe and FeSn, at 1.7 and 2.6 times the measured."}, "notes": ["BoltzTraP2 interpolated the bands from 491 irreducible k-points. The sums over the Fermi surface are at 300 K, without spin–orbit coupling. The plasma frequency is Drude's, unscreened. All electrons are taken to have one mean free path λ, which isn't calculated. Correlations that make electrons heavier are left out."], "caution": "The crystal's structure or ground state is in some doubt; see the notes after the results.", "structure": {"cell": {"a": 6.798, "b": 7.989, "c": 6.463, "beta": 113.44}, "sites": [["Na", "1a", 0, 0, 0], ["Ag", "2j", 0.5, 0.2274, 0], ["Pt", "1b", 0, 0.5, 0], ["Br", "2m", 0.2469, 0, 0.7183], ["Br", "2n", 0.2258, 0.5, 0.7784], ["Br", "4o", 0.2355, 0.2847, 0.2579]], "relaxed_in": "r²SCAN+rVV10", "starting_structure": "a calculated one from the Alexandria database"}, "values": {"plasma_frequency_eV": 1.33, "rms_fermi_velocity_1e5_m_per_s": 2.29, "resistivity_times_mean_free_path_1e-16_ohm_m2": 68.2, "lowest_plasma_frequency_eV": 0.47, "highest_plasma_frequency_eV": 2.11, "resistivity_times_mean_free_path_along_best_axis_1e-16_ohm_m2": 28.6, "resistivity_times_mean_free_path_along_worst_axis_1e-16_ohm_m2": 396}, "ground_state": {"method": "r²SCAN+rVV10", "program": "dft", "energy_above_hull_meV_per_atom": 21, "magnetic_order": "none"}, "notes_on_the_results": {"notes": ["The plasma frequency is 2.11 eV along [101], 0.79 along b and 0.47 at 4° from [10−1], with a root mean square of 1.33. On their own k-mesh, these sums have 0.34 states per eV and atom at the Fermi level.", "The resistivity times λ is 28.6 × 10⁻¹⁶ Ω m² along [101], 156 along b and 396 at 4° from [10−1], with a harmonic mean of 68.2.", "The remaining notes are on the crystal's structure and ground state.", "The ground state's Fermi level lies about 0.3 eV below a gap of about 0.8 eV, with 1 hole between them for every 12 atoms.", "In our runs, under 1% of the halogen-rich crystals that began from a measured structure were metals without moments. So the real crystal may distort, split its valences or take moments, and have a gap, though HSE06 seldom opened one in such a metal's own structure."]}, "run_times": {"this_property": ["r²SCAN+rVV10 single point with band energies, 5 runs (12 atoms, 144 k-points): from 11 s (bands at 184 k-points) to 19 s (bands at 320 k-points) on 16 vCPUs, summing to 80 s.", "BoltzTraP2, band interpolation and Boltzmann transport, 3 runs (12 atoms, 4 bands): from 2 s (80 irreducible k-points) to 3 s (491 irreducible k-points) on 4 vCPUs (Intel Xeon), summing to 7 s.", "Together these used 22 vCPU-minutes."]}}